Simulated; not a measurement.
{"formula": "CdInBr3", "space_group": "Pnma", "property": "electronic permittivity and Born charges", "method": {"name": "HSE06 perturbation theory, with the ions held, on the structure from r²SCAN+rVV10", "program": "dft", "known_error": "In our tests of HSE06 on 19 crystals without moments, the electronic permittivity was typically 2% from the measured one, and at worst 35% too low."}, "notes": ["The indices and the reflectance, at normal incidence, hold well below the gap and above the vibrations, and the polarisability is by Clausius and Mossotti's relation. A single permittivity is a mean over directions, and the single index and the reflectance follow from the mean electronic permittivity. The principal indices are listed lowest first, and the birefringence is their spread.", "Tensors have x along a and y in the plane of a and b, and a Born tensor is that of the atom at its site's listed position, with a row for each direction of the field. An element's sites are numbered in the structure's order.", "The structure's stability wasn't tested in HSE06.", "The remaining notes are on the crystal's structure and ground state.", "The gap of a halide in r²SCAN+rVV10 is typically 25 to 35% too narrow, by our tests."], "caution": "Some of these results are doubtful; see the notes after them.", "structure": {"cell": {"a": 9.42, "b": 4.086, "c": 15.302}, "sites": [["Cd", "4c", 0.167, 0.25, 0.0558], ["In", "4c", 0.4547, 0.25, 0.8236], ["Br", "4c", 0.0237, 0.25, 0.8941], ["Br", "4c", 0.1639, 0.25, 0.4932], ["Br", "4c", 0.2893, 0.25, 0.2148]], "relaxed_in": "r²SCAN+rVV10", "starting_structure": "a calculated one from the Materials Project"}, "values": {"electronic_permittivity": 4.79, "refractive_index": 2.19, "principal_refractive_indices": [2.178, 2.19, 2.198], "birefringence": 0.021, "reflectance_below_the_gap": 0.139, "electronic_polarisability_Å3_per_formula_unit": 19.6, "electronic_permittivity_tensor": [[4.8, 0, 0], [0, 4.83, 0], [0, 0, 4.74]], "born_charges_e": [{"site": "Cd", "mean": 2.62, "tensor": [[2.56, 0, 0.27], [0, 2.85, 0], [0.12, 0, 2.45]]}, {"site": "In", "mean": 2.19, "tensor": [[2.4, 0, 0.1], [0, 1.95, 0], [0.18, 0, 2.22]]}, {"site": "Br1", "mean": -1.45, "tensor": [[-1.38, 0, -0.28], [0, -1.33, 0], [-0.16, 0, -1.64]]}, {"site": "Br2", "mean": -1.61, "tensor": [[-1.42, 0, -0.25], [0, -1.83, 0], [-0.22, 0, -1.59]]}, {"site": "Br3", "mean": -1.75, "tensor": [[-2.17, 0, 0.31], [0, -1.64, 0], [0.18, 0, -1.44]]}]}, "ground_state": {"method": "r²SCAN+rVV10", "program": "dft", "energy_above_hull_meV_per_atom": 0, "magnetic_order": "none"}, "notes_on_the_results": {"notes": ["Those differ slightly, which adds to the error of any difference between the runs, and can by itself fail a check.", "The field's k-mesh was a little too coarse. So HSE06's response is corrected by two thirds of the change that r²SCAN shows from that mesh to a converged one, since HSE06's electronic permittivity changed by about that share in our tests. Uncorrected, the mean electronic permittivity is 4.68."]}, "run_times": {"this_property": ["HSE06 single point (20 atoms, 8 k-points): 22 s on 16 vCPUs (AMD EPYC).", "HSE06 DFPT permittivity and Born charges with their ground state (20 atoms, 8 k-points): 15 min on 32 vCPUs (AMD EPYC).", "r²SCAN DFPT permittivity and Born charges with their ground state (20 atoms, 8 k-points): 82 s on 16 vCPUs (AMD EPYC).", "r²SCAN DFPT permittivity and Born charges with their ground state (20 atoms, 36 k-points, further k-points of its own for the field's response): 38 s on 16 vCPUs (AMD EPYC).", "Together these used 8.4 vCPU-hours."]}}